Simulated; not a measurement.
{"title": "A matched pair for the selective deposition of HfO₂: Hf(NMe₂)₄, with butanal as the inhibitor, on TiN(100) and on HfO₂", "precursor": "Hf(NMe₂)₄ [tetrakis(dimethylamido)hafnium]", "inhibitor": "butanal", "co-reactant": "H₂O [water]", "series": ["Selective deposition: Hf(NMe₂)₄ [tetrakis(dimethylamido)hafnium], after butanal, on two surfaces. The first is each member in turn, and the second is amorphous HfO₂ with 6.7 OH per nm²", "Selective deposition: Hf(NMe₂)₄ [tetrakis(dimethylamido)hafnium], after each inhibitor, on two surfaces. The first is bare TiN(100), and the second is amorphous HfO₂ with 6.7 OH per nm²"], "method": "Plane-wave PAW DFT, on periodic slabs. Learned potentials quenched any glass and proposed the poses and paths, and r²SCAN+rVV10 refined the lowest, so it gives the structures, bond lengths and charges. The other functionals' energies are single points on those structures, with hybrids only where the slab has a gap. A lower pose or path may exist, and only a few sorts of first reaction were searched. On a layer those were up to three sorts at what is left of the surface, and one attack on the inhibitor.", "known_errors": "Such calculations failed our test of whether they predict a measured selectivity. A kinetic rule, which we fixed beforehand, turned their energies into a call of growth on one surface, on the other, or with no selectivity. It was right for 22 of 50 published cases (44%), where always saying “no selectivity” is right for 25. Of the 25 selective cases it got 6 and had 3 backwards, and it called 9 of the other 25 selective. Where all the functionals agreed it was right for 19 of 38. On 24 further cases it got 11, as does that same guess. This tests the slabs, the energies and that rule together, and says nothing of any one energy's accuracy. The simpler comparisons of rates that are given here weren't tested themselves, and neither they nor the methods' agreement should be read as a forecast of whether or where a film grows. Each surface is one small, ideal patch, which is taken to stay as it is. A rate is that of the most reactive site that was found, however scarce, so a face with few such sites can seem as reactive as one with many. Steps, grain boundaries, dirt, later reactions, the precursor's decomposition in the gas and the growth of nuclei are left out, so a ratio of first steps' rates isn't a film's selectivity. This method's transition states missed our check against measurements: r²SCAN+rVV10 put 18 of 19, mostly of small molecules on silicon and metals, lower against the gas than experiments do, and was off by 0.38 eV on average (76% of their mean size, or 3.7 decades in a rate at 250 °C), and rev-vdW-DF2 by 0.30 eV (59%). A second check judged r²SCAN+rVV10's mean errors by pass marks that we fixed beforehand. Its measurements are mostly of small molecules, and its desorptions mostly of weakly bound ones, near 200 K. The 55 free-energy barriers to desorption from metals were 22% off, mostly too high, which passes, but is no better than guessing one value for all (rev-vdW-DF2 was 30% off, mostly too low, and misses). Without Au and Ag r²SCAN+rVV10's error is 32%, which would miss. The 31 on bare oxides and graphite were 18% off, which passes (rev-vdW-DF2 was 29% off, and misses). The 20 prefactors of desorption were 1.5 decades off, mostly too high, which only just passes, but is no better than guessing one value for all. The 16 free-energy barriers to a first reaction on metals were 26% off, mostly too low, which misses (rev-vdW-DF2 was 26% off, mostly too low, and misses). The 14 free-energy barriers to a layer's decomposition on metals were 51% off, mostly too high, which misses, and is no better than guessing one value for all (rev-vdW-DF2 was 50% off, and misses). The worst was four times too high, in a perfect layer that left its fragments no free site, and 3 more layers gave no value. The 10 chances that a precursor reacts at a collision were 4.2 decades off, too high in 8, which misses, and is no better than guessing one value for all (rev-vdW-DF2 was 4.0 decades off, too high in 8, and misses). About half of those references are our estimates from the dose that saturates a face, whereas the calculation is for its best site. The 12 chances that H₂ or CH₄ reacts at a collision with a metal were 1.6 decades off, too high in 12, which passes (rev-vdW-DF2 was 1.0 decades off, too high in 10, and passes). The 43 full layers' densities were 27% off, which misses. On metals the outcome was right for 42 of 43 molecules that react on heating, and 18 of 27 that leave whole, which misses. Another 5 of its slowest cases hadn't ended. No rate was checked for a precursor of Mo, Ru or Hf, on a native oxide, or for any precursor on a layer. ", "definitions": "Energies are electronic ones, in eV, with no zero-point term. A binding energy, a top and a reaction energy count from the surface and the molecule apart, and are negative where they lie lower. A reaction's top is its highest saddle, or what stands in for one, and its products may lie higher still. Its barrier is that top above the whole molecule's bound state, as it's given. No barrier was searched between that state and the gas or a path's start, so the desorption barrier is taken as the binding's size. A reaction's values are those of the site where its path was followed, and its product may lie lower at another. A table of the fastest reaction's rates takes each method's own fastest at each temperature. But on a layer each reaction's way in from the gas was followed too, and gives the top where it's the harder step. A layer's loss counts from the intact layer, with any co-reactant apart. It's that of one of the better-held molecules, so a weaker one may go sooner, and the last ones later. A method that has no value for it is given r²SCAN+rVV10's in the fates. Those and the uptakes are a freshly dosed layer's, before any co-reactant. A star marks what is bound to the surface, and ·H a molecule or ligand that has taken up a hydrogen.", "rates": {"about": "Rates are by transition-state theory, from each named method's energies on r²SCAN+rVV10's structures, with a value for each temperature. The spread is the range of the methods' logarithms. rev-vdW-DF2 and optB88-vdW are close kin, so their agreement shows little. Gases are ideal, with their translation, rigid rotation, symmetry number and spin. Calculated vibrations are r²SCAN+rVV10's harmonic ones, of the whole molecule and of the surface's light atoms that it engages. A small imaginary one counts as real, and any under 50 cm⁻¹ is raised to that. Estimated vibrations come from a rule of ours, which turns a gas's rigid motions into soft vibrations and is fitted to calculated ones, so their prefactors are only typical ones. On 919 calculated states, most of them outside that fit, it misses the free energy's thermal part by 12% on average (about 13-fold in a rate at 280 °C), and by far more with bulky ligands, so it's shifted to match a like calculated state where there is one. For a bulky precursor that is bonded or reacting on an insulator's layer, that shift instead comes from fits of ours to how tightly its structure is held, made on about 4,000 calculated states. With each face left out in turn, they miss those states' thermal part by 5% on average (about threefold in a rate at 250 °C). They're less sure in the most crowded states, and at a top that is no saddle. On a conductor's layer the same fits are used, and are less sure, since they were made on insulators. They're corrected there by half of their mean miss on the clean face, for that precursor or else for others. Every site is taken to cover 0.2 nm², to match the calculated one, to ignore its neighbours and to trap each molecule that strikes it while it's empty. Desorption follows from that by detailed balance. “At once” marks a constant over kT/h, about 10¹³ s⁻¹, where this theory fails and no spread is given. A reaction's rate is how fast an unreacted site is converted for good, if that were its only reaction. A product can fall back until its by-product leaves, or until a further step uses it up, which is assumed to take a second. Only the time that a site spends unreacted is counted, so a rate can exceed that step's. A layer's group that leaves as a molecule counts as lost only once it's in the gas. An H atom that splits off an arriving molecule on a metal is assumed not to return. The rate includes the wait for a molecule, so it can't exceed the collisions, and methods that all reach that limit may still differ on the barrier. Tunnelling, other conformers and a weakly bound molecule's free gliding are left out, so the spread isn't the whole error. These are single steps on an ideal face, and not rates of growth.", "celsius": [150, 250, 350], "pressures_Pa": {"precursor": 10, "inhibitor": 100, "co-reactant": 100}}, "surfaces": {"TiN(100)": {"is": "bare TiN(100)", "work_function_eV": {"r²SCAN+rVV10": 2.79}}, "HfO₂": {"is": "amorphous HfO₂ with 6.7 OH per nm²", "note": "This is one patch of 1.2 nm² of one glass, whose sites differ from each other and from other patches'.", "slab's_band_edges_from_the_vacuum_eV": {"r²SCAN+rVV10": {"highest_filled": -5.69, "lowest_empty": -1.4}, "HSE06-D3(BJ)": {"highest_filled": -6.39, "lowest_empty": -1.07}}}}, "precursor_on_the_clean_surfaces": {"TiN(100)": {"cell": "1.16 nm², 104 atoms before the gas, 3×3 k-points and 510 eV", "whole_molecule": {"held_by": "1 bond between its Hf and the face's N and 3 bonds between its N and the face's Ti", "shortest_distances_Å": {"its Hf to the face's N": 2.29, "its N to the face's Ti": 2.28}, "its_most_stretched_bond": "Hf–N, by 8%", "bader_charge_of_the_bound_molecule_e": -0.21, "binding_energy_eV": {"r²SCAN+rVV10": -3.03, "rev-vdW-DF2": -2.52, "optB88-vdW": -2.81, "spread": "0.51 eV (17%)"}, "vibrations": "calculated", "desorption": {"log10_rate_constant_per_second": {"r²SCAN+rVV10": [-11.3, -4.6, -0.1], "rev-vdW-DF2": [-5.1, 0.4, 4.1], "optB88-vdW": [-8.6, -2.5, 1.7], "spread": [6.2, 5.0, 4.2]}}}, "fastest_reaction_by_r²SCAN+rVV10_at_250_C": {"equation": "Hf(NMe₂)₄ → C₈H₂₃HfN₄* + H*, by C–H scission, on the face's metal atoms", "doubts": ["Some of these results are doubtful; see the notes after them."], "sort": "scission of one of its C–H bonds on the face's metal atoms", "lengths_at_its_top_Å": {"C–H, parting": 1.55}, "bader_charge_of_the_gas's_atoms_at_its_end_e": -1.19, "reaction_energy_eV": {"r²SCAN+rVV10": -2.97, "rev-vdW-DF2": -2.24, "optB88-vdW": -2.57, "spread": "0.73 eV (25%)"}, "vibrations": "calculated", "notes_on_the_results": {"doubts": ["By r²SCAN+rVV10 at 250 °C its H could return within a second, so its rate holds only if that H is carried off.", "On its path the molecule comes near its periodic image, so the values include that contact."]}}, "other_reactions": [{"equation": "Hf(NMe₂)₄ → Hf(NMe₂)₃* + NMe₂*", "doubts": ["Some of these results are doubtful; see the notes after them."], "r²SCAN+rVV10": {"reaction_energy_eV": -2.35}, "notes_on_the_results": {"doubts": ["At 250 °C its product mostly falls back.", "On its path the molecule comes near its periodic image, so the values include that contact."]}}, {"equation": "Hf(NMe₂)₄ → C₈H₂₃HfN₄* + H*, by C–H scission, with the H going to the face's N", "doubts": ["Some of these results are doubtful; see the notes after them."], "r²SCAN+rVV10": {"reaction_energy_eV": -1.96}, "notes_on_the_results": {"doubts": ["At 250 °C its product mostly falls back.", "On its path the molecule comes near its periodic image, so the values include that contact."]}}]}, "HfO₂": {"cell": "1.19 nm², 105 atoms before the gas, 1×1 k-points and 540 eV", "doubts": ["Some of these results are doubtful; see the notes after them."], "whole_molecule": {"held_by": "1 bond between its Hf and the face's O, 1 bond between its N and the face's Hf and 1 hydrogen bond between its N and the face's H", "shortest_distances_Å": {"its Hf to the face's O": 2.13, "its N to the face's Hf": 2.33, "its N to the face's H": 1.88}, "its_most_stretched_bond": "Hf–N, by 11%", "bader_charge_of_the_bound_molecule_e": 0.07, "binding_energy_eV": {"r²SCAN+rVV10": -2.19, "rev-vdW-DF2": -1.83, "optB88-vdW": -2.14, "HSE06-D3(BJ)": -2.18, "ωB97M-V": -2.24, "spread": "0.41 eV (19%)"}, "vibrations": "calculated", "desorption": {"log10_rate_constant_per_second": {"r²SCAN+rVV10": [-2.5, 2.2, 5.5], "rev-vdW-DF2": [1.7, 5.7, 8.3], "optB88-vdW": [-1.9, 2.7, 5.9], "HSE06-D3(BJ)": [-2.4, 5.5], "ωB97M-V": [-3.2, 1.7, 5.0]}}}, "fastest_reaction_by_r²SCAN+rVV10_at_250_C": {"equation": "O–H* + Hf(NMe₂)₄ → O–Hf(NMe₂)₃* + HNMe₂", "doubts": ["Some of these results are doubtful; see the notes after them."], "sort": "exchange of its NMe₂ with the face's O–H", "lengths_at_its_top_Å": {"O–H, parting": 1.1, "H–N, forming": 1.5, "Hf–O, forming": 2.56}, "desorption_barrier_of_the_by_product_eV": {"r²SCAN+rVV10": 1.08, "rev-vdW-DF2": 0.94, "optB88-vdW": 1.08, "HSE06-D3(BJ)": 0.92, "ωB97M-V": 1.17, "spread": "0.25 eV (23%)"}, "vibrations": "calculated and estimated", "notes_on_the_results": {"doubts": ["Another proposed path, which might be lower, came to nothing in DFT."]}}, "other_reactions": [{"equation": "Hf(NMe₂)₄ → HfC₈H₂₄N₄(H)*, with what it took from the face in brackets", "no_result": "DFT followed it, but its top, its product or its rate was unsound, so its values are left out. As calculated it wasn't clearly faster than those that are given, though it might be."}, {"equation": "Hf(NMe₂)₄ → Hf(NMe₂)₃* + NMe₂*", "no_result": "DFT followed it, but its top, its product or its rate was unsound, so its values are left out. As calculated it wasn't clearly faster than those that are given, though it might be."}], "notes_on_the_results": {"doubts": ["The face has rearranged under the bound molecule, in that 1 of its Hf–O bonds parted. The binding includes that, and no barrier to it was searched for."]}}}, "inhibitor_on_the_clean_surfaces": {"TiN(100)": {"cell": "1.16 nm², 104 atoms before the gas, 3×3 k-points and 540 eV", "whole_molecule": {"held_by": "1 bond between its O and the face's Ti and 1 bond between its C and the face's Ti", "shortest_distances_Å": {"its O to the face's Ti": 1.83, "its C to the face's Ti": 2.26}, "its_most_stretched_bond": "C–O, by 19%", "bader_charge_of_the_bound_molecule_e": -1.01, "binding_energy_eV": {"r²SCAN+rVV10": -1.59, "rev-vdW-DF2": -1.19, "optB88-vdW": -1.39, "spread": "0.40 eV (25%)"}, "vibrations": "calculated", "desorption": {"log10_prefactor_per_second_at_250_C": 18.6, "log10_rate_constant_per_second": {"r²SCAN+rVV10": [0.4, 3.9, 6.2], "rev-vdW-DF2": [5.1, 7.7, 9.4], "optB88-vdW": [2.8, 5.8, 7.9], "spread": [4.7, 3.8, 3.2]}}}, "fastest_reaction_by_r²SCAN+rVV10_at_250_C": {"equation": "butanal → C₄H₇O* + H*, by C–H scission, on the face's metal atoms", "doubts": ["Some of these results are doubtful; see the notes after them."], "sort": "scission of one of its C–H bonds on the face's metal atoms", "lengths_at_its_top_Å": {"C–H, parting": 1.64}, "bader_charge_of_the_gas's_atoms_at_its_end_e": -1.18, "reaction_energy_eV": {"r²SCAN+rVV10": -1.45, "rev-vdW-DF2": -1.03, "optB88-vdW": -1.26, "spread": "0.42 eV (29%)"}, "vibrations": "calculated", "log10_prefactor_per_second_at_250_C": 13.5, "notes_on_the_results": {"doubts": ["By r²SCAN+rVV10 at 250 °C its H could return within a second, so its rate holds only if that H is carried off."]}}, "other_reactions": [{"equation": "butanal → C₄H₈O*, with new covalent bonds", "r²SCAN+rVV10": {"reaction_energy_eV": -1.2}, "notes_on_the_results": {"doubts": ["At 250 °C its product mostly falls back."]}}, {"equation": "butanal → C₄H₇O* + H*, by C–H scission, with the H going to the face's N", "r²SCAN+rVV10": {"reaction_energy_eV": -0.81}, "notes_on_the_results": {"doubts": ["At 250 °C its product mostly falls back."]}}]}, "HfO₂": {"cell": "1.19 nm², 105 atoms before the gas, 1×1 k-points and 540 eV", "whole_molecule": {"held_by": "1 bond between its O and the face's Hf", "shortest_distances_Å": {"its O to the face's Hf": 2.38}, "bader_charge_of_the_bound_molecule_e": 0.0, "binding_energy_eV": {"r²SCAN+rVV10": -1.22, "rev-vdW-DF2": -1.01, "optB88-vdW": -1.24, "HSE06-D3(BJ)": -1.23, "ωB97M-V": -1.28, "spread": "0.27 eV (22%)"}, "vibrations": "calculated", "desorption": {"log10_prefactor_per_second_at_250_C": 17.8, "log10_rate_constant_per_second": {"r²SCAN+rVV10": [4.5, 7.1, 8.8], "rev-vdW-DF2": [7.0, 9.1, 10.5], "optB88-vdW": [4.4, 7.0, 8.7], "HSE06-D3(BJ)": [4.5, 7.0, 8.7], "ωB97M-V": [3.9, 6.5, 8.3], "spread": [3.1, 2.6, 2.2]}}}, "fastest_reaction_by_r²SCAN+rVV10_at_250_C": {"equation": "butanal → C₄H₇O* + H*, as an enolate", "doubts": ["Some of these results are doubtful; see the notes after them."], "sort": "loss of a proton from the carbon next to its C=O", "lengths_at_its_top_Å": {"C–H, parting": 1.37, "H–O, forming": 1.28, "O–Hf, forming": 2.19}, "bader_charge_of_the_gas's_atoms_at_its_end_e": -0.1, "reaction_energy_eV": {"r²SCAN+rVV10": -0.99, "rev-vdW-DF2": -0.76, "optB88-vdW": -0.91, "HSE06-D3(BJ)": -1.02, "ωB97M-V": -0.86, "spread": "0.26 eV (26%)"}, "vibrations": "calculated", "log10_prefactor_per_second_at_250_C": 12.6, "notes_on_the_results": {"doubts": ["By r²SCAN+rVV10 at 250 °C its product mostly falls back, so its rate rests on the assumed further step, and would be higher if that is quicker.", "Its reaction energy is that of a lower form of the product, to which no way was calculated."]}}, "other_reactions": [{"equation": "butanal → butanal*, bound by its C and its O", "r²SCAN+rVV10": {"reaction_energy_eV": -0.92}, "notes_on_the_results": {"doubts": ["At 250 °C its product mostly falls back."]}}, {"equation": "O–H* + butanal → O–(butanal·H)*", "r²SCAN+rVV10": {"reaction_energy_eV": -0.75}, "notes_on_the_results": {"doubts": ["At 250 °C its product mostly falls back.", "A neighbouring proton served, and at the path's end its group hasn't got the reacting group's own in return."]}}]}}, "inhibitor_layers": {"TiN(100)": {"form": "a layer of C₄H₇O from butanal, held by O–Ti bonds (butanal → C₄H₇O* + ½ H₂)", "molecules_in_the_cell": 10, "molecules_per_nm2": 5.6, "height_Å": 6.5, "bonds_to_the_face": {"O–Ti": {"for_each_molecule": 1.0, "mean_Å": 1.87}, "C–Ti": {"for_each_molecule": 0.2, "mean_Å": 2.59}}, "share_of_the_face_hidden_from_above": 0.99, "widest_opening_from_above_Å": 0.6, "widest_opening_with_one_missing_Å": 0.5, "energy_of_adding_the_first_eV": {"r²SCAN+rVV10": -1.5, "rev-vdW-DF2": -1.24, "optB88-vdW": -1.39, "spread": "0.26 eV (17%)"}, "loss_by_H₂O": {"equation": "C₄H₇O* + H₂O → butanal + OH*", "doubts": ["Some of these results are doubtful; see the notes after them."], "reaction_energy_with_the_by_product_in_the_gas_eV": {"r²SCAN+rVV10": 0.07, "rev-vdW-DF2": -0.07, "optB88-vdW": 0.06, "spread": "0.14 eV"}, "the_same_with_the_product_settled_to_a_lower_form_which_the_rates_do_not_use_eV": {"r²SCAN+rVV10": -0.09, "rev-vdW-DF2": -0.22, "optB88-vdW": -0.11, "spread": "0.13 eV"}, "vibrations": "calculated", "log10_rate_per_molecule_per_second": {"r²SCAN+rVV10": [5.3, 5.6, 5.4], "rev-vdW-DF2": [5.7, 5.4, 5.1], "optB88-vdW": [5.7, 5.7, 5.4], "spread": [0.4, 0.3, 0.3]}, "notes_on_the_results": {"doubts": ["Bonds other than its own changed too, and the energies include that.", "This is of H₂O's binding. The face has rearranged under the bound molecule, in that 1 of its Ti–C bonds parted. The binding includes that, and no barrier to it was searched for.", "The layer is crowded, in that its weakest molecule gains 0.4 eV less than a lone one in r²SCAN+rVV10. Any one molecule's loss can relieve that, so a fast loss may only thin the layer.", "At the end of the path of C₄H₇O* + H₂O → butanal + OH*, what should leave has bonded to the rest of the co-reactant. So that state isn't the equation's products, and no energy is given for those on the surface."]}}}, "HfO₂": {"no_layer": "No layer was built, since by r²SCAN+rVV10 the whole molecule leaves within a second even at 100 °C, and no reaction that was found would leave a lasting product within an hour at 1 kPa and up to 400 °C."}}, "precursor_on_a_full_layer": {"TiN(100)": {"cell": "1.78 nm², with 280 atoms in the slab and its layer, 2×2 k-points and a cutoff of 540 eV", "not_searched": ["The clean face's reaction Hf(NMe₂)₄ → C₈H₂₃HfN₄* + H*, by C–H scission, with the H going to the face's N wasn't searched here.", "The clean face's reaction Hf(NMe₂)₄ → Hf(NMe₂)₃* + NMe₂* wasn't searched here.", "The products of scission of one of its C–H bonds on the face's metal atoms didn't keep their bonds as DFT relaxed them."], "whole_molecule": {"held_by": "no bond or hydrogen bond, going by distances", "shortest_distances_Å": {"its Hf to an inhibitor's H": 3.07}, "height_of_its_Hf_above_the_undisturbed_layer's_highest_heavy_atom_Å": 2.2, "bader_charge_of_the_bound_molecule_e": 0.02, "binding_energy_eV": {"r²SCAN+rVV10": -0.67, "rev-vdW-DF2": -0.6, "optB88-vdW": -0.96, "spread": "0.36 eV (54%)"}, "vibrations": "estimated", "desorption": {"log10_rate_constant_per_second": {"r²SCAN+rVV10": [12.4, "at once", "at once"], "rev-vdW-DF2": ["at once", "at once", "at once"], "optB88-vdW": [9.0, 11.0, 12.3]}}}}}, "precursor_on_a_layer_with_one_molecule_missing": {"TiN(100)": {"cell": "1.78 nm², with 268 atoms in the slab and its layer, 2×2 k-points and a cutoff of 540 eV", "not_searched": ["The clean face's reaction Hf(NMe₂)₄ → C₈H₂₃HfN₄* + H*, by C–H scission, with the H going to the face's N wasn't searched here.", "The clean face's reaction Hf(NMe₂)₄ → Hf(NMe₂)₃* + NMe₂* wasn't searched here."], "whole_molecule": {"held_by": "no bond or hydrogen bond, going by distances", "shortest_distances_Å": {"its Hf to an inhibitor's H": 3.09}, "height_of_its_Hf_above_the_undisturbed_layer's_highest_heavy_atom_Å": 1.8, "bader_charge_of_the_bound_molecule_e": 0.02, "binding_energy_eV": {"r²SCAN+rVV10": -0.84, "rev-vdW-DF2": -0.66, "optB88-vdW": -1.04, "spread": "0.38 eV (45%)"}, "vibrations": "estimated", "desorption": {"log10_prefactor_per_second_at_250_C": 19.1, "log10_rate_constant_per_second": {"r²SCAN+rVV10": [10.4, 12.1, "at once"], "rev-vdW-DF2": [12.6, "at once", "at once"], "optB88-vdW": [8.0, 10.2, 11.6], "spread": [4.6, null, null]}}}, "fastest_reaction_by_r²SCAN+rVV10_at_250_C": {"equation": "Hf(NMe₂)₄ → C₈H₂₃HfN₄* + H*, by C–H scission, on the face's metal atoms", "doubts": ["Its way in between the inhibitors wasn't followed all the way from the gas, and may have a higher point.", "Some of these results are doubtful; see the notes after them."], "sort": "scission of one of its C–H bonds on the face's metal atoms", "lengths_at_its_top_Å": {"C–H, parting": 1.96}, "reaction_energy_eV": {"r²SCAN+rVV10": 1.41, "rev-vdW-DF2": 1.93, "optB88-vdW": 1.33, "spread": "0.60 eV (43%)"}, "vibrations": "estimated", "log10_prefactor_per_second_at_250_C": 9.9, "notes_on_the_results": {"doubts": ["By r²SCAN+rVV10 at 250 °C its H could return within a second, so its rate holds only if that H is carried off.", "Its saddle wasn't followed down to the reactants and the products."]}}, "other_reactions": [{"equation": "[C₄H₇O]* + Hf(NMe₂)₄ → NMe₂* + [C₄H₇O]Hf(NMe₂)₃*, where the inhibitor's group is in square brackets", "doubts": ["Some of these results are doubtful; see the notes after them."], "r²SCAN+rVV10": {"reaction_energy_eV": 0.45}, "notes_on_the_results": {"doubts": ["At 250 °C its product mostly falls back.", "Its saddle wasn't followed down to the reactants and the products."]}}]}}, "comparison": {"about": "These are calculated steps on ideal slabs, and no forecast of whether or where a film grows, even where the methods agree. A rule that we built on such steps called 22 of 50 published cases of selective deposition rightly (44%), where always saying “no selectivity” gets 25. What follows comes from the same states as the rates above. The precursor's uptake is how often an empty site gains it for at least a second. Where the bound molecule stays that long, every collision is assumed to count, less any that a calculated saddle before that state turns back. Otherwise it's the collisions times the chance of its likeliest reaction that leaves its central atom there. It has a range where a product can fall back or carry that atom off, or where the whole molecule, if it ignored its neighbours, would fill most sites but leaves within a second, as the further step that uses that state up takes a second or no time. Where r²SCAN+rVV10 has a by-product leave within that second, its calculated exit is the further step, and gives no range. By our own criterion the inhibitor stays where a lone molecule takes the layer's form within 100 s at 100 Pa, and then can't return to the gas within a second. A form that loses an H to a metal, or an acidic one to a bare metallic nitride's N or a metal's adsorbed O (whose hop to the metal is assumed), stays instead unless it's over 0.2 eV uphill in free energy, with that H adsorbed or gone as H₂ at 0.1 Pa, and always where we lack the H's energy. The layer is then taken to be complete, unless heat removes one of its molecules, or takes one over the top of a scission on a metal (other than a β hydrogen's), within a second, which may only thin it, and the precursor then has no rate. Nor has it where a form that wouldn't last crosses such a top, or loses one of two fragments other than H, sooner than it returns to the gas. Otherwise, where no form stays the surface is taken to be clean, though a few molecules may still break there, and where only another form does, whose layer wasn't calculated, the precursor has no rate. A layer is full by our own cut-off on what a further molecule gains, and a missing molecule's site is as it was before the inhibitor came. Further bonds, cross-links and reactions of a molecule's leftover ligands are left out, and only a few sorts of loss were searched. A form that has given off a by-product is assumed not to return, though on a hydroxylated oxide it might, by taking a neighbouring OH's proton.", "the_inhibitor's_fate": {"TiN(100)": {"note": "These leave out its decomposition, which has no calculated rate.", "r²SCAN+rVV10": ["stays unless it decomposes", "stays unless it decomposes", "stays unless it decomposes"], "rev-vdW-DF2": ["stays unless it decomposes", "stays unless it decomposes", "stays unless it decomposes"], "optB88-vdW": ["stays unless it decomposes", "stays unless it decomposes", "stays unless it decomposes"]}, "HfO₂": {"r²SCAN+rVV10": ["doesn't stay", "doesn't stay", "doesn't stay"], "rev-vdW-DF2": ["doesn't stay", "doesn't stay", "doesn't stay"], "optB88-vdW": ["doesn't stay", "doesn't stay", "doesn't stay"], "HSE06-D3(BJ)": ["doesn't stay", "doesn't stay", "doesn't stay"], "ωB97M-V": ["doesn't stay", "doesn't stay", "doesn't stay"]}}, "log10_of_the_precursor's_uptake_on_TiN(100)_over_that_on_HfO₂": {"without the inhibitor": {"r²SCAN+rVV10": [0.0, 0.0, 0.0], "rev-vdW-DF2": [0.0, 0.0, 0.1], "optB88-vdW": [0.0, 0.0, 0.0], "spread": [0.0, 0.0, 0.1]}}, "at_250_C": {"the inhibitor": "By r²SCAN+rVV10, on TiN(100) the inhibitor stays unless it decomposes, and on HfO₂ it doesn't stay. On TiN(100) the layer's form lasts only if the H that it loses is carried off. On TiN(100) H₂O removes a better-held molecule of the layer in very roughly 10^-6 s (C₄H₇O* + H₂O → butanal + OH*, +0.1 eV). What that leaves can differ from the calculated gap. On TiN(100) no rate is given for the layer's loss by heat. On HfO₂ the inhibitor might stay by a reaction that was only partly calculated.", "without the inhibitor": "By r²SCAN+rVV10, on TiN(100) the precursor binds by 3.0 eV and stays, and is assumed to be taken up at every collision, which is an upper limit, as any barrier on its way in is left out. On HfO₂ the precursor is taken up by reacting (O–H* + Hf(NMe₂)₄ → O–Hf(NMe₂)₃* + HNMe₂), at about 10^4 s⁻¹. Its calculated uptake is within tenfold on the two by all 3 methods. It's over 1 s⁻¹ on both by all 3 methods."}}}